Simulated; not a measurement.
{"formula": "Sr2Mg3In4", "space_group": "Cmce", "property": "optical response and colour of a metal", "method": {"name": "r²SCAN", "program": "dft", "known_error": "In our tests on 21 metals, its reflectance near 633 nm missed the measured one by 4 percentage points in the median, but by 19 to 28 in copper, TiN and AuAl₂, and in an earlier test by 38 in VN."}, "notes": ["The spectrum is that of independent particles, without local fields or spin–orbit coupling. The free electrons' damping isn't calculated, but taken as 0.1 eV. The transitions between bands are smeared by 0.1 eV, and their lifetimes, which would smooth peaks and dips, are left out.", "A reflectance is a flat surface's at normal incidence, and the colour is that of its mirror reflection in daylight. They and ε are means over polarisations. The film is free-standing and has that mean ε, and the sunlight is AM1.5G. The sphere is far smaller than the wavelength, and a value for a range is a mean over photon energy.", "The lowest plasmon is taken as the first energy at which ε₁ rises through zero with an ε₂ under 2, or under 5 if that zero is sharp. The strongest peak of energy loss can lie far higher. Over 8 eV ε₁ often grazes zero, so the plasmon can be many eV wide, and another zero could have counted. Its energy hasn't been tested against measurement."], "values": {"unscreened_plasma_energy_of_free_electrons_eV": 3.69, "least_unscreened_plasma_energy_over_polarisations_eV": 2.74, "polarisation_of_plasmon_and_onset": "along a", "lowest_plasmon_eV": 10.85, "interband_onset_eV": null, "reflectance_percent": {"450 nm": 63, "550 nm": 66, "633 nm": 69, "650 nm": 70}, "permittivity_at_633_nm": {"ε1": -13, "ε2": 17}, "interband_ε2": {"0.5 eV": 82, "0.75 eV": 66, "1 eV": 43, "1.25 eV": 36, "1.5 eV": 27, "2 eV": 16, "3 eV": 9.0, "5 eV": 3.2}, "plasmonic_quality_−ε1/ε2_at_633_nm": 0.78, "colour_CIELAB": {"L*": 85, "a*": 1, "b*": 3, "C*": 3}, "sunlight_absorbed_by_an_opaque_piece_percent": 30, "daylight_through_a_10_nm_film_percent": 27, "width_of_hyperbolic_range_eV": 0.0, "absorption_of_a_small_sphere_in_water_um2_per_um3": {"400 to 700 nm": 19, "700 to 1350 nm": 3.8}, "mean_interband_ε2_from_800_to_2500_nm": 48}, "structure": {"cell": {"a": 6.575, "b": 17.932, "c": 8.496}, "sites": [["Sr", "8f", 0, 0.1008, 0.397], ["Mg", "4a", 0, 0, 0], ["Mg", "8e", 0.25, 0.2651, 0.25], ["In", "8e", 0.25, 0.4322, 0.25], ["In", "8f", 0, 0.1701, 0.008]], "relaxed_in": "r²SCAN", "starting_structure": "a calculated one from the Alexandria database"}, "ground_state": {"method": "r²SCAN", "program": "dft", "energy_above_hull_meV_per_atom": 68, "magnetic_order": "none"}, "notes_on_the_results": {"notes": ["The free electrons' plasma energy is 3.69 eV (4.5 along a, 2.7 along b and 3.6 along c). The plasmon is given for light polarised along a, where the crystal conducts best. With the transitions between bands, the lowest plasmon lies at 10.85 eV, where that polarisation's ε₁ rises through zero and ε₂, with the free electrons' part, is 0.17.", "For light polarised along a, the ε₂ of the transitions between bands is already over 1 at 0.3 eV, the lowest energy that is looked at, so no onset is given. A clear window, in which it stays under 1 just above the plasmon, is looked for only where the plasmon lies under 5 eV.", "At 633 nm, depending on the polarisation, it reflects 71% along a, 66% along b and 72% along c, a contrast of 6 points.", "The absorption of a small sphere of it in water has no strong, clear peak between 0.5 and 5 eV, but rises to 164 μm² per μm³ by 5 eV. The sphere's plasmon needs ε₁ near −3.5 and a small ε₂."]}, "run_times": {"this_property": ["r²SCAN single point with independent-particle optics (18 atoms, 144 k-points, 260 bands, k·p interpolation between the k-points): 94 s on 16 vCPUs (Intel Xeon)."]}}